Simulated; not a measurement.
{"formula": "ZrPtAl2", "space_group": "Cmcm", "property": "orbital make-up of the electronic states", "method": {"name": "r²SCAN, with Löwdin's projections of the states", "program": "our DFT code", "known_error": "In our tests on 61 crystals, our DFT code and VASP agreed within 0.05 eV on a centre and 1 point on a share nine times in ten, but another choice of orbitals often changes a share by 10 to 60% of itself, and typically moves a centre by 0.1 eV, or by 0.3 for an early metal's d and 0.7 for a metal's p."}, "notes": ["Our DFT code projects the states on free atoms' orbitals, made orthogonal by Löwdin's method, and our own script averages over energy, so counts and shares are approximate.", "A shell's centre is the mean energy of the middle 80% of its filled states, over all its element's atoms, and its marks are the means around their 10% and 90% points. Its count includes its share of the bonds, so a formally empty shell has one too.", "Energies are from the Fermi level, and states are counted down to −12 eV, or −17 for Zr 4d and Al 3p. A shell may have gaps between its marks, so its centre is a mean and needn't be a level. Weight in a distant band can pull a mark far out, and the centre too.", "Densities of states are of both spins, and are converged to about 5%, except beside narrow peaks and in dips. Those at the Fermi level are averaged over about 0.1 eV, so beside a steep edge they take in its tail.", "The rest of the states lies in shells that aren't named, such as most elements' outer s, or in no orbital, as between the atoms. Most metals' empty p shells aren't projected on, so their neighbours' counts and shares take in part of that weight.", "These states are calculated without spin–orbit coupling, which would split Pt 5d."], "structure": {"cell": {"a": 4.212, "b": 9.878, "c": 6.575}, "sites": [["Zr", "4c", 0, 0.0721, 0.25], ["Pt", "4c", 0, 0.7913, 0.25], ["Al", "8f", 0, 0.3666, 0.0497]], "relaxed_in": "r²SCAN", "starting_structure": "a calculated one from the Open Quantum Materials Database"}, "values": {"filled_shells": {"Zr 4d": {"electrons_per_atom": 3.0, "centre_eV": -2.54, "lower_mark_eV": -6.2, "upper_mark_eV": -0.6}, "Pt 5d": {"electrons_per_atom": 9.0, "centre_eV": -4.67, "lower_mark_eV": -6.1, "upper_mark_eV": -2.8}, "Al 3p": {"electrons_per_atom": 2.3, "centre_eV": -3.77, "lower_mark_eV": -7.6, "upper_mark_eV": -1.1}}, "states_at_the_fermi_level_per_eV_per_atom": 0.32, "mean_states_per_eV_per_atom_in_ranges_from_the_fermi_level": {"−1.5 to 0 eV": 0.43, "−0.3 to 0 eV": 0.25, "0 to 0.3 eV": 0.45, "0 to 1.5 eV": 0.56}, "shares_at_the_fermi_level_percent": {"Zr 4d": 58, "Al 3p": 21, "Pt 5d": 11, "the rest": 10}, "states_at_the_fermi_level_per_eV_per_atom_of_its_element": {"Zr 4d": 0.73, "Pt 5d": 0.14, "Al 3p": 0.13}}, "ground_state": {"method": "r²SCAN", "program": "our DFT code", "energy_above_hull_meV_per_atom": 30, "magnetic_order": "none"}, "notes_on_the_results": {"notes": ["Within 1.5 eV of the Fermi level the density of states, per eV and atom and averaged over about 0.1 eV, is highest (0.83) at +0.45 eV. It stays above half of that from +0.12 to +1.28 eV. Within 1.5 eV of the Fermi level it is lowest (0.19) at −0.50 eV."]}, "run_times": {"this_property": ["Our DFT code, r²SCAN single point with density of states (8 atoms, 486 k-points, 2,890-point k-mesh for the density of states): 19 s on 16 vCPUs (AMD EPYC)."]}}